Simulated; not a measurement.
{"formula": "Sc6Pd7Al16", "space_group": "Fm-3m", "property": "orbital make-up of the electronic states", "method": {"name": "r²SCAN, with Löwdin's projections of the states", "program": "our DFT code", "known_error": "In our tests on 61 crystals, our DFT code and VASP agreed within 0.05 eV on a centre and 1 point on a share nine times in ten, but another choice of orbitals often changes a share by 10 to 60% of itself, and typically moves a centre by 0.1 eV, or by 0.3 for an early metal's d and 0.7 for a metal's p."}, "notes": ["Our DFT code projects the states on free atoms' orbitals, made orthogonal by Löwdin's method, and our own script averages over energy, so counts and shares are approximate.", "A shell's centre is the mean energy of the middle 80% of its filled states, over all its element's atoms, and its marks are the means around their 10% and 90% points. Its count includes its share of the bonds, so a formally empty shell has one too.", "Energies are from the Fermi level, and states are counted down to −12 eV, or −17 for Sc 3d and Al 3p. A shell may have gaps between its marks, so its centre is a mean and needn't be a level. Weight in a distant band can pull a mark far out, and the centre too.", "Densities of states are of both spins, and are converged to about 5%, except beside narrow peaks and in dips. Those at the Fermi level are averaged over about 0.1 eV, so beside a steep edge they take in its tail.", "The rest of the states lies in shells that aren't named, such as most elements' outer s, or in no orbital, as between the atoms. Most metals' empty p shells aren't projected on, so their neighbours' counts and shares take in part of that weight.", "The d shell of Sc is wide enough to take in part of the neighbours' states, so its weight in the filled states and at the Fermi level can be too high."], "caution": "The crystal's structure or ground state is in some doubt; see the notes after the results.", "structure": {"cell": {"a": 12.408}, "sites": [["Sc", "24e", 0.308, 0, 0], ["Pd", "4a", 0, 0, 0], ["Pd", "24d", 0, 0.25, 0.25], ["Al", "32f", 0.1202, 0.1202, 0.1202], ["Al", "32f", 0.3327, 0.3327, 0.3327]], "relaxed_in": "r²SCAN", "starting_structure": "a calculated one from the Materials Project"}, "values": {"filled_shells": {"Sc 3d": {"electrons_per_atom": 1.9, "centre_eV": -1.4, "lower_mark_eV": -5.0, "upper_mark_eV": -0.2}, "Pd 4d": {"electrons_per_atom": 9.3, "centre_eV": -4.39, "lower_mark_eV": -5.8, "upper_mark_eV": -2.7}, "Al 3p": {"electrons_per_atom": 2.3, "centre_eV": -3.71, "lower_mark_eV": -7.8, "upper_mark_eV": -0.8}}, "states_at_the_fermi_level_per_eV_per_atom": 0.49, "mean_states_per_eV_per_atom_in_ranges_from_the_fermi_level": {"−1.5 to 0 eV": 0.46, "−0.3 to 0 eV": 0.55, "0 to 0.3 eV": 0.42, "0 to 1.5 eV": 0.41}, "shares_at_the_fermi_level_percent": {"Sc 3d": 48, "Al 3p": 30, "Pd 4d": 9, "the rest": 13}, "states_at_the_fermi_level_per_eV_per_atom_of_its_element": {"Sc 3d": 1.13, "Pd 4d": 0.18, "Al 3p": 0.26}}, "ground_state": {"method": "r²SCAN", "program": "our DFT code", "energy_above_hull_meV_per_atom": 6, "magnetic_order": "ferromagnetic", "kind_of_order_is_decided_in_this_method": false}, "notes_on_the_results": {"notes": ["Within 1.5 eV of the Fermi level the density of states, per eV and atom and averaged over about 0.1 eV, is highest (0.60) at +1.35 eV. Within 1.5 eV of the Fermi level it is lowest (0.30) at +0.60 eV.", "The remaining notes are on the crystal's structure and ground state.", "The magnetic order is undecided, since the lowest states are too close to rank with confidence. DFT often gives a metal weak moments that the real one lacks, so this one's may not be real."]}, "run_times": {"this_property": ["Our DFT code, r²SCAN single point with density of states (29 atoms, 5×5×5 k-mesh, 9×9×9 k-mesh for the density of states, spin-polarised): 48 s on 16 vCPUs (AMD EPYC)."]}}